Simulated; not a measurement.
{"formula": "C6H5Ag2ClO5S", "space_group": "P2_1/c", "property": "Bader charges", "method": {"name": "r²SCAN+rVV10, with Bader's analysis of the density", "program": "our DFT code", "known_error": "In our tests on over 100 crystals, our DFT code's and VASP's mean charges of an element differed by 0.01 e in the median, and by about 0.3 e at most, in perchlorates, where our DFT code's match a calculation with all the electrons."}, "notes": ["Sites are numbered by element in the order of the structure's list, and are given only where an element's atoms differ by 0.05 e or more.", "A Bader charge is not an oxidation state: in a salt it's usually smaller, and in an alloy it also counts how the atoms share the space.", "Our own script averages the atoms' charges, and gives any maximum of the density on a bond between two like atoms of a non-metal or metalloid to those atoms.", "The remaining notes are on the crystal's structure and ground state.", "r²SCAN+rVV10 puts Cu's and Ag's filled d levels too high, so such a compound's gap is typically 0.6 to 1.1 eV too narrow, and can close."], "values": {"mean_charges_e": {"Ag": 0.69, "H": 0.32, "C": 0.08, "O": -1.32, "S": 3.37, "Cl": -0.23}, "charges_of_unlike_sites_e": {"H1": 0.09, "H2": 0.09, "H3": 0.15, "H4": 0.64, "H5": 0.64, "C1": -0.07, "C2": 0.73, "C3": -0.06, "C4": -0.2, "C5": 0.04, "C6": 0.03, "O1": -1.21, "O2": -1.4, "O3": -1.39, "O4": -1.41, "O5": -1.21}, "mean_basin_volumes_Å3": {"Ag": 20.4, "H": 3.8, "C": 9.0, "O": 15.8, "S": 5.2, "Cl": 25.1}}, "structure": {"cell": {"a": 9.465, "b": 10.874, "c": 9.112, "beta": 100.55}, "sites": [["Ag", "4e", 0.0619, 0.1379, 0.4504], ["Ag", "4e", 0.2568, 0.6166, 0.881], ["H", "4e", -0.0051, 0.1974, 0.1461], ["H", "4e", 0.1358, 0.6608, 0.6115], ["H", "4e", 0.3749, 0.0401, 0.0283], ["H", "4e", 0.4637, 0.7174, 0.3677], ["H", "4e", 0.4528, 0.1553, 0.6107], ["C", "4e", 0.0218, 0.6402, 0.5831], ["C", "4e", 0.0435, 0.0812, 0.8083], ["C", "4e", 0.0524, 0.1632, 0.0614], ["C", "4e", 0.189, 0.0466, 0.8538], ["C", "4e", 0.1961, 0.1272, 0.1001], ["C", "4e", 0.2642, 0.0691, 0.9976], ["O", "4e", 0.0303, 0.5591, 0.8264], ["O", "4e", 0.1983, 0.6361, 0.1702], ["O", "4e", 0.291, 0.0615, 0.6075], ["O", "4e", 0.4238, 0.559, 0.3127], ["O", "4e", 0.4679, 0.7023, 0.9167], ["S", "4e", 0.2826, 0.5275, 0.2287], ["Cl", "4e", 0.2888, 0.1534, 0.2808]], "relaxed_in": "r²SCAN+rVV10", "starting_structure": "a measured one from the Crystallography Open Database"}, "ground_state": {"method": "r²SCAN+rVV10", "program": "our DFT code", "energy_above_hull_meV_per_atom": 281, "magnetic_order": "none"}, "notes_on_the_results": {"notes": ["The basins leave out 3% of the cell, where the density is under 0.001 electrons per bohr³.", "The remaining notes are on the crystal's structure and ground state.", "Its volume ends 7% smaller than in the measured structure from which it began. The calculation leaves out thermal and zero-point expansion."]}, "run_times": {"this_property": ["Our DFT code, r²SCAN+rVV10 single point with Bader charges (80 atoms, 48 k-points): 56 s on 16 vCPUs (AMD EPYC)."]}}